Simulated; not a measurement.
{"film": "amorphous In–Sn–Zn oxide (In:Sn:Zn = 1:1:1)", "defect": "one H in an oxygen vacancy", "series": "Single H atoms in oxygen vacancies in amorphous In–Sn–Zn oxide (In:Sn:Zn = 1:1:1), from site to site", "method": "Plane-wave PAW DFT in our DFT code, at the one k-point (¼, ¼, ¼) and at the film's own fixed lattice. r²SCAN found the structures, with the middle of a smooth cutoff at 330 eV in the searches and then at 540 eV. HSE06, DD-PBE0 and HISS are single points at those structures, at 510 eV. DD-PBE0 has 1/ε∞ = 0.256 of exact exchange, by the film's calculated ε∞, and HISS is a double range-separated hybrid. An even number of electrons was relaxed without spin, and then tested for a lower magnetic state in r²SCAN, but in the hybrids only at saddles with a narrow gap. \"HSE06, relaxed\" is no single point, but has each structure converged again in HSE06. At each charge DFT relaxed starting structures about the site, and for a full shell that stayed there a learned potential proposed more. The lowest form at the site was taken, which needn't be the lowest in the cell. Where hops were searched, it then settled, step by step, into any lower minimum that it reaches with its electrons kept, either over less than 0.2 eV or, if that minimum is no hop away, by a way no higher than its lowest hop. Values are for the settled form unless they say otherwise. Only forms with the H on metal were searched, and a hydroxyl beside trapped electrons may lie lower, as one did by 1.1 eV in r²SCAN in a cell of amorphous SnO₂. Further electrons count as the defect's if a metal within 4.2 Å of the H has a good share of them, so their trap may be a new bond beside it. Some starts at −1 moved metals, an O or the H by 1 to 3 Å to make room for one, and how fast such a form arises is unknown. The learned potential followed up only the first round of those starts, and only where that gave a new or lower form. A formation energy has the Fermi level at the conduction edge, counts O from ½O₂ and H from ½H₂ at rest, and has Kumagai and Oba's correction for a charge's images. A level (q/q′) is the Fermi level at which those charges tie. Levels are counted from the same method's conduction edge in the perfect cell, with its atoms at rest, so a negative one is in the gap and a positive one in the band. That edge is at Γ, from a 2×2×2 mesh. Electrons that spread over more than a quarter of the atoms are the band's, and give no value. Atoms' shares and charges, lengths and harmonic wavenumbers are r²SCAN's. A free energy adds the ideal gas and three modes for each atom that comes or goes, and no other change in the film's vibrations or edges. To see whether the glass itself had relaxed, each full shell's form was undone, with any missing O put back in the best of up to 25 holes. A form one hop away wasn't, and may include such a gain. It's the end of one of the lowest few hops, and others may end lower. A metal counts as bonded to O and to H within 2.65 and 2.45 Å for In, 2.6 and 2.35 Å for Sn and 2.5 and 2.25 Å for Zn. A bond to O is broken or made if it passes that by 0.15 Å on both sides. Coordinates are in Å from the O, the vacant site, the H or the middle of two H.", "film's_making": "The film is modelled by 6 cubic and periodic cells of 150 atoms, with no surface and no hydrogen of their own. They're fully oxidised (In at +3, Sn at +4, Zn at +2), so no cation dopes them, and they have no carriers. A learned potential cooled each from a melt, at 30 K/ps from 1,900 to 700 K, at no pressure. Its cations began mixed at random, and cells so small can't show whether they would separate. 1 more of this film's cells was dropped for beginning to crystallise. r²SCAN relaxed the cells to zero pressure, though a cube keeps a shear stress, mostly of 1 to 2 GPa, and aged them: it put a vacancy (neutral, and +2) or a proton at each O, or a hydride beside each metal atom, relaxed, undid that and relaxed again, and kept forms that were over 0.04 eV lower with no O–O or metal–metal bond. A wider search can still find lower ones. A sputtered or ALD film isn't made so, and its structure may differ.", "known_errors": "A random sample of defects was repeated, across some tens of amorphous oxides of In or Sn with various other cations. At the same structures, 34 r²SCAN levels differed in VASP by 0.03 eV, and 70 formation energies by 0.05 (root mean squares; 2 and 4% of the gap). From each method's conduction edge, 136 levels lay on average 0.53 eV higher in r²SCAN than in the RPA with G₀W₀'s edge, and 0.38 higher in HSE06 (20 and 14% of G₀W₀'s gap). DD-PBE0's and HISS's differed from the RPA's by 2 and 4% of it (root mean squares), though their gaps are 19 and 23% wider. None of those was a one-electron level, or that of a hydroxyl's own search. The following tests are of the same methods in amorphous In–Ga–Zn oxides, and not in this film. At 34 sites r²SCAN's search was repeated with twice the effort and another seed. Of their 60 forms, 49 kept their energy within 0.05 eV. Seven came out lower, by up to 0.4 eV (about 30% of r²SCAN's gap), and four higher, by up to 0.75. Forms in five compositions were relaxed again in cells eight times as large, in r²SCAN at the lower cutoff and with no new search. Some bare vacancies then gave their electrons to the band, and fell by 0.4 to 1.5 eV (30% of r²SCAN's gap or more), so the small cell can hold forms that a film wouldn't. They were all three neutral ones whose filled level lay within 0.3 eV of the conduction edge, three of 13 from there to 0.7, and seven of nine at +1 within 0.6, but none of 13 deeper forms. With electrons kept at the defect, 39 levels moved by 0.05 eV (root mean square; 4% of that gap), and 81 formation energies by 0.06, but 20 others, in which more than five atoms move over 0.5 Å, by 0.18 (15%). Those tests were made before starts that rearrange the film were added at −1. With about twice the starts, that form's energy then stayed within 0.05 eV at 11 of 16 sites, fell at two, by up to 0.7 eV (about half of r²SCAN's gap), and rose at three, by up to 0.5. In cells eight times as large, 20 forms with two electrons trapped beside one H were relaxed again too. Five of the nine whose filled level lay over r²SCAN's conduction edge or within 0.3 eV of it gave them to the band, but none of 11 deeper ones. With their electrons kept, their levels moved by 0.05 eV (root mean square; 3% of r²SCAN's gap).", "lab_check": "Nothing that this method gives for defects in this film has been checked against measurements. Against six measured amorphous oxides with Sn or Mg, HSE06's gaps were on average 31% too narrow, and HISS's and DD-PBE0's 12 and 15% off (root mean squares). What follows is of the same method in oxides of In, Ga and Zn alone. We found no measured thermodynamic level or formation energy of this defect in an amorphous film, so those and their trends with composition are unchecked. In crystalline ZnO, r²SCAN makes H on an O site a shallow donor, as is observed. Five of hydrogen's harmonic wavenumbers in crystalline ZnO and In₂O₃ were 5.3% from measured ones in r²SCAN (root mean square, with the stretches' anharmonicity taken out), which just misses our bar of 5%. This defect's two were 8% low and 5% high. HSE06's gap of amorphous InGaZnO₄ is 21% under measured ones, and DD-PBE0's and HISS's are 8 to 9% over.", "cell": {"atoms": "In20 Sn20 Zn20 O90", "side_Å": 12.47, "film's_density_g/cm³": 6.49}, "site": "cell 5, site 149 (InSn2), an O that was chosen at random, apart from its cell's others", "that_O_in_the_perfect_film": {"its_metals_(and_how_many_O_each_has)": "Sn at 1.97 Å (5 O), Sn at 2.09 Å (6 O), In at 2.37 Å (6 O)", "Bader_charge_e": -1.29, "electron's_potential_energy_over_the_mean_at_O_eV": -0.27}, "cell's_gap_eV": {"r²SCAN": 1.17, "HSE06": 2.24, "DD-PBE0": 2.99, "HISS": 3.19, "HSE06, relaxed": 2.33}, "calculated_static_permittivity_in_the_correction": 15.0, "charges": [{"charge": "+1", "starting_structures": "23", "hydrogen_is": "H on metal", "hydrogen": [{"nearest_O_Å": 2.605, "its_metals": "Sn at 1.73 Å (4 O)", "Bader_charge_e": -0.37}], "from_the_chosen_site_Å": 0.36, "film's_change": {"furthest_move": "O by 0.33 Å"}, "atoms_within_3.5_Å_xyz": "H 0.00 0.00 0.00; Sn -1.45 -0.94 0.15; Sn 1.85 -0.79 -1.48; O 1.43 1.95 0.98; O 2.68 -0.68 0.37; O -2.66 0.52 -0.79; O -0.45 -2.54 1.15; In 0.53 2.72 -0.80; O 0.38 -0.55 -2.84; O 1.19 -2.57 -0.80; O 2.14 1.21 -1.83; O -2.82 -0.68 1.59; O -2.14 -2.37 -0.96; O -0.45 2.12 -2.55; Sn 1.63 -2.75 1.17; O -1.14 3.19 0.50", "H's_wavenumbers_cm⁻¹": [1773, 722, 533], "formation_energy_eV": {"r²SCAN": 3.0, "HSE06": 2.95, "DD-PBE0": 3.29, "HISS": 3.55, "HSE06, relaxed": 2.99}, "of_which_the_images'_correction_in_r²SCAN_eV": 0.1, "a_lower_form_one_hop_away": {"hop": "from H on metal to a hydroxyl", "barrier_in_r²SCAN_eV": 0.88, "formation_energy_eV": {"r²SCAN": 2.47, "HSE06": 2.36, "DD-PBE0": 2.71, "HISS": 3.05, "HSE06, relaxed": 2.43}}, "to_add_for_a_free_energy_eV": {"for its O, against 0.2 bar of O₂": {"100 °C": -0.39}, "for its H, against 0.05 bar of H₂": {"100 °C": 0.3, "250 °C": 0.42}, "note": "Those two gases can't be in equilibrium together. In H₂, water sets a far lower potential for O, which wasn't calculated."}}, {"charge": "0", "starting_structures": "11, of which 9 gave electrons to the conduction band", "hydrogen_is": "H on metal", "hydrogen": [{"nearest_O_Å": 2.557, "its_metals": "Sn at 1.73 Å (4 O)", "Bader_charge_e": -0.39}], "trapped_electrons": {"of_the_highest_filled_level": "Sn with 4 O has 27% (and gains 0.49 e)"}, "from_the_chosen_site_Å": 0.36, "film's_change": {"furthest_move": "Zn by 1.82 Å", "move_over_0.5_Å": "1 Zn, 1 Sn and 2 O", "bonds_broken": "2 Sn–O and 1 Zn–O", "bonds_made": "1 Sn–O and 3 Zn–O"}, "trapped_electrons'_Kohn–Sham_level_eV": {"r²SCAN": 0.03, "HSE06": -0.44, "DD-PBE0": -1.13, "HISS": -0.96}, "formation_energy_eV": {"r²SCAN": 5.32, "HSE06": 5.11, "DD-PBE0": 5.13, "HISS": 5.48, "HSE06, relaxed": 5.06}}, {"charge": "−1", "starting_structures": "81, of which 50 gave electrons to the conduction band and 2 went to another place or bonding", "hydrogen_is": "H on metal", "hydrogen": [{"nearest_O_Å": 2.458, "its_metals": "Sn at 1.79 Å (5 O), In at 2.18 Å (5 O)", "Bader_charge_e": -0.46}], "trapped_electrons": {"of_the_highest_filled_level": "Sn with 4 O has 29% (and gains 1.01 e)"}, "from_the_chosen_site_Å": 0.57, "film's_change": {"furthest_move": "O by 0.31 Å"}, "atoms_within_3.5_Å_xyz": "H 0.00 0.00 0.00; Sn 1.21 -1.04 -0.80; In 0.12 2.16 -0.26; O 1.78 0.90 -1.44; Sn -1.91 -1.30 0.85; O 1.04 1.67 1.61; O -0.07 -0.97 -2.40; O 2.29 -1.04 0.96; O -0.95 1.68 -2.04; O 0.65 -2.92 -0.19; O -1.62 2.72 1.02; Zn -2.67 0.57 -2.04; Sn 0.68 0.74 -3.28; Sn 2.81 0.70 1.87; O -3.45 0.19 -0.30", "H's_wavenumbers_cm⁻¹": [1542, 837, 747], "trapped_electrons'_Kohn–Sham_level_eV": {"r²SCAN": 0.31, "HSE06": -0.21, "DD-PBE0": -0.91, "HISS": -0.71, "HSE06, relaxed": -0.34}, "formation_energy_eV": {"r²SCAN": 4.86, "HSE06": 4.46, "DD-PBE0": 4.15, "HISS": 4.44, "HSE06, relaxed": 4.4}, "of_which_the_images'_correction_in_r²SCAN_eV": 0.1, "to_add_for_a_free_energy_eV": {"for its O, against 0.2 bar of O₂": {"100 °C": -0.39}, "for its H, against 0.05 bar of H₂": {"100 °C": 0.31}, "note": "Those two gases can't be in equilibrium together. In H₂, water sets a far lower potential for O, which wasn't calculated."}}], "level_(+1/−1)_from_the_conduction_edge_eV": {"r²SCAN": 0.93, "HSE06": 0.76, "DD-PBE0": 0.43, "HISS": 0.44, "HSE06, relaxed": 0.7}, "that_level_with_the_lower_forms_one_hop_away_eV": {"r²SCAN": 1.2, "DD-PBE0": 0.72, "HISS": 0.7, "HSE06, relaxed": 0.98}, "stable_charge_at_the_conduction_edge,_before_any_hop": {"r²SCAN": "+1", "HSE06": "+1", "DD-PBE0": "+1", "HISS": "+1", "HSE06, relaxed": "+1"}, "those_methods_agree_on_it": true, "formation_energy_of_this_site's_vacancy_with_no_H,_before_any_settling_elsewhere,_by_charge_eV": {"+2": {"r²SCAN": 3.73, "HSE06": 4.0, "DD-PBE0": 4.7, "HISS": 5.29, "HSE06, relaxed": 4.09}, "0": {"r²SCAN": 3.0, "HSE06": 2.8, "DD-PBE0": 2.82, "HISS": 3.2, "HSE06, relaxed": 2.8}}, "energy_of_filling_it_from_H₂,_for_each_H,_with_electrons_at_the_conduction_edge_eV": {"from charge 0 to +1": {"r²SCAN": 0.0}}, "notes": ["At charge 0, in r²SCAN, HSE06 and relaxed HSE06, the highest filled level lies over the conduction edge or within 0.6 eV of it, so in a larger cell the band may take its electrons.", "At charge −1, in r²SCAN and HSE06, the highest filled level lies over the conduction edge or within 0.3 eV of it, so in a larger cell the band may take its electrons."], "note_on_the_runs": "A run of rough relaxations has up to four, with the time of all and the steps of the longest.", "run_times": ["rough r²SCAN relaxations of a search, in our DFT code, 43 runs (150 atoms): 109 to 1,461 s each on 4 vCPUs (AMD EPYC, Intel Xeon).", "relaxations with a learned potential, and not DFT, 2 runs (150 atoms): 6 to 7 s each on one shared H100.", "r²SCAN relaxation and single point, in our DFT code, 4 runs (150 atoms): 188 to 802 s each on 8 vCPUs (AMD EPYC, Intel Xeon).", "single points in HSE06, DD-PBE0, HISS, with the search for lower states, in our DFT code, 2 runs (150 atoms): 1,451 to 3,782 s each on 16 vCPUs (AMD EPYC, Intel Xeon).", "HSE06 relaxation and single point, in our DFT code, 4 runs (150 atoms): 23 to 65 s each on one H100.", "r²SCAN force constants by finite differences, in our DFT code, 3 runs (150 atoms): 200 to 416 s each on 8 vCPUs (AMD EPYC, Intel Xeon).", "single points in HSE06, DD-PBE0, HISS, with the search for lower states, in our DFT code, 2 runs (150 atoms): 36 to 40 s each on one H100.", "the molecule O₂ in each method, in our DFT code (2 atoms): 66 s on one H200.", "the molecule H₂ in each method, in our DFT code (2 atoms): 73 s on one H200.", "single points in r²SCAN, HSE06, DD-PBE0, HISS, with the search for lower states, in our DFT code (150 atoms): 4,268 s on 32 vCPUs (Intel Xeon).", "single points in HSE06, with the search for lower states, in our DFT code (150 atoms): 640 s on 32 vCPUs (AMD EPYC)."]}